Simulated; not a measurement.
{"formula": "CsCl", "space_group": "Pm-3m", "property": "the electronic and static permittivities, Born charges and optical vibrations at Γ", "method": {"name": "the dielectric response, starting from the crystal as relaxed in PBE0", "program": "our DFT code", "run_in": "PBE0", "as_run": ["Our DFT code calculated the response to a field and the vibrations at Γ by perturbation theory in PBE0, for the relaxed crystal."], "by_quantity": ["birefringence: PBE0, of the electrons alone, at long wavelengths; in size", "refractive index: PBE0, of the electrons alone, at long wavelengths"], "in_general": "Perturbation theory gives the electronic permittivity and, except in most magnets, the Born charges. Where it can't take the ground state's functional, another stands in. Harmonic vibrations give the ions' part. Against measurements, r²SCAN's electronic permittivity was typically 5% off (HSE06's 2%), at worst 31% high or 66% low, and the top frequency 3%. Across 120 crystals, r²SCAN's static permittivity was typically 4% off below 20, and 21% above. Our DFT code gives the electrons' response and force constants. A repeat uses VASP. Our own scripts take slopes where runs give only forces or Berry phases, impose symmetry and sum rules, find the modes, and apply Gonze and Lee's formulas."}, "notes": ["Our DFT code calculated the response to a field and the vibrations at Γ by perturbation theory in PBE0, for the relaxed crystal."], "values": {"electronic_permittivity": 2.63, "static_permittivity": 9.0, "refractive_index": 1.622, "birefringence": 0, "lowest_optical_vibration_at_Γ_in_cm⁻¹": 81, "highest_vibration_at_Γ_without_the_longitudinal_shift_in_cm⁻¹": 81, "highest_vibration_at_Γ_with_the_longitudinal_shift_in_cm⁻¹": 150}, "structure": {"cell": {"a": 4.169}, "sites": [["Cs", "1a", 0, 0, 0], ["Cl", "1b", 0.5, 0.5, 0.5]], "relaxed_in": "PBE0", "starting_structure": "a measured one from the Crystallography Open Database"}, "notes_on_the_results": {"notes": ["Electronic permittivity ε∞, with the ions held: 2.63. Well below the gap and above the vibrations, the mean gives a refractive index of 1.622.", "Born charges in e, as means over directions: Cs +1.31, Cl −1.31.", "Static permittivity, with the ions free and the cell held: 8.96. The ions' part comes from the vibration at 81 cm⁻¹, whose kinetic energy is 79% Cl and 21% Cs.", "Optical vibrations at Γ, without the longitudinal shift, in cm⁻¹: 81* (×3). Those marked * are infrared-active. With the field that a long polar wave brings, the highest frequency in any direction is 150 cm⁻¹."]}, "run_times": {"this_calculation": ["Our DFT code, PBE0 DFPT Γ-point phonons with their ground state (2 atoms, 128 k-points): 15 s on 16 vCPUs (Intel Xeon).", "Our DFT code, PBE0 single point (2 atoms, 32 k-points): 7 s on 16 vCPUs (Intel Xeon).", "Our DFT code, PBE0 DFPT permittivity and Born charges with their ground state, 2 runs (2 atoms): 5 s (32 k-points) and 17 s (128 k-points) on 16 vCPUs (Intel Xeon).", "Together these used 12 vCPU-minutes."]}}